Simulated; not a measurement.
{"formula": "LaFe9Ge4", "space_group": "I4/mcm", "property": "magnetic ground state among collinear orders", "method": {"name": "r²SCAN", "program": "dft", "known_error": "On metals of V to Ni other than oxides and halides in our tests, it told rightly whether a magnet has a net moment or is an antiferromagnet in 82 of 96, made strong magnets' net moments 14% too large on average, and gave moments to 13 of 22 that have no magnetic order. Its competing phases and elements may have used any of our builds. Put on one zero, their energies agreed within 0.13 meV per atom in nine of ten, but about one magnetic run in fifty ended in another state."}, "notes": ["The moments are spins alone, and a site's is that within a sphere whose radius is about 0.4 of its atom's shortest bond.", "A label such as Fe1 counts that element's sites, in the structure's order.", "Moments that are too large can reverse the polarisation's sign, as they do in iron.", "r²SCAN puts the magnetic metals Cr, Fe and Co too low in energy beside many of their compounds, so one that has been made can seem unstable, most of all where that element is among its competing phases.", "In our tests r²SCAN made most magnetic metals' net moments too large, a few by over half. A weak moment can be several times too large, and even a large one may not be real."], "caution": "Some of these results are doubtful; see the notes after them.", "structure": {"cell": {"a": 8.232, "c": 12}, "sites": [["La", "4a", 0, 0, 0.25], ["Fe", "4d", 0, 0.5, 0], ["Fe", "16k", 0.0623, 0.2041, 0], ["Fe", "16l", 0.1109, 0.6109, 0.3248], ["Ge", "16l", 0.1814, 0.6814, 0.1255]], "relaxed_in": "r²SCAN", "starting_structure": "a calculated one from the Alexandria database"}, "values": {"magnetic_order": "ferromagnetic", "kind_of_order_is_decided_in_this_method": true, "net_moment_μB_per_formula_unit": 23.88, "magnetisation_T": 1.37, "site_moments_μB": {"La": -0.16, "Fe1": 2.78, "Fe2": 2.83, "Fe3": 2.74, "Ge": -0.06}, "spin_polarisation_at_fermi_level_percent": -47, "list_of_orders": [{"order": "parallel spins", "energy_meV_per_magnetic_atom": 0}, {"order": "spins opposed in none of the Fe1–Fe3 pairs at 2.47 Å, all of the Fe2–Fe2 pairs at 2.48 Å and none of the Fe3–Fe3 pairs at 2.56 Å", "energy_meV_per_magnetic_atom": 35}, {"order": "spins opposed in none of the Fe1–Fe3 pairs at 2.47 Å, half of the Fe2–Fe2 pairs at 2.48 Å and none of the Fe3–Fe3 pairs at 2.56 Å", "energy_meV_per_magnetic_atom": 36}, {"order": "spins opposed in all of the Fe1–Fe3 pairs at 2.47 Å, none of the Fe2–Fe2 pairs at 2.48 Å and none of the Fe3–Fe3 pairs at 2.56 Å", "energy_meV_per_magnetic_atom": 140}]}, "ground_state": {"method": "r²SCAN", "program": "dft", "energy_above_hull_meV_per_atom": 38}, "notes_on_the_results": {"notes": ["By their coarse meshes of k-points, the list's energies can be several meV off.", "The polarisation is averaged over about 0.1 eV, and is negative since it favours the minority spin.", "This is the lowest state found from 21 collinear starts. The list's distances and energies, per Fe, are from rougher runs with fewer k-points, on the structure relaxed from parallel spins. With the two compared states relaxed and with the full k-points, the best other state lies 22 meV per Fe higher. The list leaves out further states, from +49 up."]}}